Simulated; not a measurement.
{"film": "amorphous InGaZnO₄ of low density (5.53 g/cm³)", "defect": "an oxygen vacancy", "method": "Plane-wave PAW DFT in VASP 6.6.1, with the potentials In_d, Ga_d_GW, Zn, O and H, at 450 eV, in a periodic amorphous cell of about 72 metal atoms, made self-consistent at the one k-point (¼, ¼, ¼). Each run begins with a rough one in PBEsol, which in a charged cell gives a BRMIX warning, as it starts from neutral atoms. Every run is a single point at a structure that r²SCAN relaxed in our DFT code, in a cell that a learned potential had quenched. A defect's structure is a minimum from a search about one site. It needn't be the lowest there, nor its charge the stable one. The cell has one defect for about 100 O, and a uniform background cancels any charge. Its O are matched to the perfect film's by the least movement, which also names any vacant site, and a distance from the defect is from the nearest of that site and its H. r²SCAN and LAK are meta-GGAs, and HSE06 is a screened hybrid. A shift is a core electron's binding energy, as XPS sees it, less its element's mean in the perfect cell. An initial-state shift has no hole, and is that of the depth of r²SCAN's 1s level, for the metals too. A shift with the hole comes from the cost in total energy of taking an electron from one atom's O 1s, In 3d, Ga 2p or Zn 2p shell and out of the cell, while the valence electrons relax, without spin, and the atoms and the other core electrons are held. That cost less the 1s level's depth is set against its mean over eight O, or two atoms of that metal, drawn at random from the perfect cell, and the difference is added to the initial-state shift. A defect's cell is aligned with the perfect one on the levels of the half of the atoms that lie furthest from the defect. The atoms described are any hydroxyl's O, the nearest metal to any H on metal and, where electrons are trapped, the nearby metal or pair of metals whose spheres gain most s electrons in r²SCAN. Beside an H, those must also match the metals that hold the electrons in our DFT code. If that leaves no O or no metal, the most changed one is added, which is that within 4 Å whose 1s level the defect moves most, up or down. In, Ga and Zn count as bonded to O within 2.65, 2.35 and 2.5 Å, and to H within 2.45, 2.2 and 2.25, and H to O within 1.3. Sites with no such form, which can be most of them, give no value. Two sites that lead to one form count once, and a quantity is over those that have it in all its methods.", "film's_making": "The film is modelled by 8 cubic, periodic and stoichiometric cells of 168 atoms, with no surface and no hydrogen of their own. A learned potential cooled each from a melt, at 10 K/ps from 1,900 to 700 K, in a swollen box that it then released, which left it less dense, with wider voids. r²SCAN relaxed the cells to zero pressure, though a cube keeps a shear stress of about 1 GPa, and aged them: it put a vacancy (neutral, and +2) or a proton at each O, or a hydride beside each metal atom, relaxed, undid that and relaxed again, and kept any form that was over 0.04 eV lower with no O–O or metal–metal bond. A wider search can still find lower ones. A sputtered or ALD film isn't made so, and its structure may differ.", "known_errors": "An initial-state shift can have the wrong sign beside a defect: in our first 450 or so defects, r²SCAN's hole added 0.4 to 1.0 eV at a hydroxyl, and took 0.3 to 1.0 eV from a metal with trapped electrons, 0.2 ± 0.1 from a hydride's metal and 0.1 ± 0.2 from an O beside a vacancy. Beside a charged defect that was alone, with no free carriers, the shifts would be roughly 0.2 eV higher for each positive charge and lower for each negative one, which can be 100% of them, and that isn't added. The few drawn atoms leave the zero of the shifts with a hole unsure by about 0.04 eV, or 8% of a shift of 0.5 eV. In five defects' cells, a cutoff of 600 eV or four k-points moved r²SCAN's shifts by at most 0.01 eV, or 2% of their mean size. Between gases, such shifts were within about 5% of those of PySCF with all electrons, though each metal had only two or three gases. No larger cell was tried, and no second code has repeated a film.", "lab_check": "Against hydroxyls' measured O 1s shifts in eight crystalline hydroxides and oxyhydroxides, r²SCAN's were 14% (0.16 eV) off on average, mostly too small, which passes our bar of 25%. LAK's and HSE06's were 12% off. In amorphous InGaZnO₄, ZnGa₂O₄ and ZnAl₂O₄, seven separations of O 1s from a metal's line, less the same in that metal's own oxide, were 92% (0.23 eV) off in r²SCAN, which misses that bar, though the sources themselves scatter by 0.1 to 0.3 eV. The shifts of metal–metal bonds in GaSe and InSe had the right sign and were 33% too small, but are too few for a test. No shift at a vacancy or a hydride was checked.", "summary_of": "XPS shifts", "density_g/cm³": 5.53, "cells": 8, "the Ga 2p shift of a metal with a share of the trapped electrons at charge 0, with the hole, in eV": {"values": 22, "how_many_of_those_are_of_a_form_that": {"leaves a lasting rearrangement of the film": 2, "is shallow in r²SCAN, and may ionise in a larger cell": 1}, "mean": {"r²SCAN": -0.52, "LAK": -0.54, "HSE06": -0.56}, "standard_deviation": {"r²SCAN": 0.32, "LAK": 0.34, "HSE06": 0.35}, "least": {"r²SCAN": -1.22, "LAK": -1.27, "HSE06": -1.35}, "most": {"r²SCAN": 0.27, "LAK": 0.31, "HSE06": 0.25}}, "the Ga 2p shift of the most changed metal within 4 Å at charge +2, with the hole, in eV": {"values": 10, "how_many_of_those_are_of_a_form_that": {"leaves a lasting rearrangement of the film": 2, "lies over another that a wider search found at its site": 1}, "mean": {"r²SCAN": 0.53, "LAK": 0.53, "HSE06": 0.57}, "standard_deviation": {"r²SCAN": 0.34, "LAK": 0.34, "HSE06": 0.36}, "least": {"r²SCAN": 0.06, "LAK": 0.05, "HSE06": 0.09}, "most": {"r²SCAN": 0.99, "HSE06": 1.08}}, "the In 3d shift of a metal with a share of the trapped electrons at charge 0, with the hole, in eV": {"values": 26, "how_many_of_those_are_of_a_form_that": {"leaves a lasting rearrangement of the film": 2, "is shallow in r²SCAN, and may ionise in a larger cell": 1}, "mean": {"r²SCAN": -0.3, "LAK": -0.3, "HSE06": -0.36}, "standard_deviation": {"r²SCAN": 0.33, "LAK": 0.33, "HSE06": 0.38}, "least": {"r²SCAN": -1.34, "LAK": -1.3, "HSE06": -1.56}, "most": {"r²SCAN": 0.56, "LAK": 0.59, "HSE06": 0.6}, "mean_by_the_atom's_neighbours,_or_for_a_hydroxyl's_H_by_its_O's": {"3 O (3 values)": {"r²SCAN": 0.14, "LAK": 0.15, "HSE06": 0.13}, "4 O (20 values)": {"r²SCAN": -0.37, "LAK": -0.37, "HSE06": -0.44}, "5 O (3 values)": {"r²SCAN": -0.29, "LAK": -0.28, "HSE06": -0.35}}}, "the In 3d shift of the most changed metal within 4 Å at charge +2, with the hole, in eV": {"values": 14, "how_many_of_those_are_of_a_form_that": {"lies over another that a wider search found at its site": 2, "leaves a lasting rearrangement of the film": 6}, "mean": {"r²SCAN": 0.5, "LAK": 0.49, "HSE06": 0.55}, "standard_deviation": {"r²SCAN": 0.27, "LAK": 0.27, "HSE06": 0.3}, "least": {"LAK": 0.09, "HSE06": 0.14}, "mean_by_the_atom's_neighbours,_or_for_a_hydroxyl's_H_by_its_O's": {"4 O (7 values)": {"r²SCAN": 0.67, "LAK": 0.64, "HSE06": 0.75}, "5 O (6 values)": {"r²SCAN": 0.36, "LAK": 0.36, "HSE06": 0.4}}}, "the O 1s shift of the most changed O within 4 Å at charge +2, with the hole, in eV": {"values": 33, "how_many_of_those_are_of_a_form_that": {"lies over another that a wider search found at its site": 3, "leaves a lasting rearrangement of the film": 11}, "mean": {"r²SCAN": 0.44, "LAK": 0.46, "HSE06": 0.47}, "standard_deviation": {"r²SCAN": 0.57, "LAK": 0.58, "HSE06": 0.59}, "least": {"r²SCAN": -0.92, "LAK": -0.92, "HSE06": -0.94}, "most": {"r²SCAN": 1.53, "LAK": 1.55, "HSE06": 1.58}, "mean_by_the_atom's_neighbours,_or_for_a_hydroxyl's_H_by_its_O's": {"GaZn3 (3 values)": {"r²SCAN": 0.77, "LAK": 0.77, "HSE06": 0.78}, "In2Ga (5 values)": {"LAK": 0.14, "HSE06": 0.16}, "In2GaZn (3 values)": {"r²SCAN": 0.65, "LAK": 0.68, "HSE06": 0.72}, "InGaZn (4 values)": {"r²SCAN": 0.29, "LAK": 0.31, "HSE06": 0.31}, "InGaZn2 (4 values)": {"r²SCAN": 0.44, "LAK": 0.45, "HSE06": 0.45}}}, "the O 1s shift of the most changed O within 4 Å at charge 0, with the hole, in eV": {"values": 32, "how_many_of_those_are_of_a_form_that": {"leaves a lasting rearrangement of the film": 2, "is shallow in r²SCAN, and may ionise in a larger cell": 2}, "mean": {"r²SCAN": -0.09, "LAK": -0.1, "HSE06": -0.11}, "standard_deviation": {"r²SCAN": 0.55, "LAK": 0.56, "HSE06": 0.58}, "most": {"r²SCAN": 1.25, "LAK": 1.24, "HSE06": 1.27}, "mean_by_the_atom's_neighbours,_or_for_a_hydroxyl's_H_by_its_O's": {"Ga2Zn (5 values)": {"r²SCAN": 0.14, "LAK": 0.13, "HSE06": 0.13}, "In2Ga (5 values)": {"r²SCAN": -0.2, "LAK": -0.19, "HSE06": -0.19}, "InGa2 (4 values)": {"r²SCAN": 0.23, "LAK": 0.24, "HSE06": 0.23}, "InGaZn (7 values)": {"r²SCAN": -0.17, "LAK": -0.18, "HSE06": -0.19}}}, "the Zn 2p shift of a metal with a share of the trapped electrons at charge 0, with the hole, in eV": {"values": 11, "how_many_of_those_are_of_a_form_that": {"is shallow in r²SCAN, and may ionise in a larger cell": 1}, "mean": {"r²SCAN": 0.13, "LAK": 0.1, "HSE06": 0.06}, "standard_deviation": {"r²SCAN": 0.29, "LAK": 0.29, "HSE06": 0.31}, "least": {"r²SCAN": -0.34, "LAK": -0.39, "HSE06": -0.46}, "most": {"r²SCAN": 0.57, "LAK": 0.53, "HSE06": 0.52}, "mean_by_the_atom's_neighbours,_or_for_a_hydroxyl's_H_by_its_O's": {"2 O (5 values)": {"r²SCAN": 0.36, "LAK": 0.33, "HSE06": 0.32}, "3 O (6 values)": {"r²SCAN": -0.07, "LAK": -0.1, "HSE06": -0.15}}}, "the Zn 2p shift of the most changed metal within 4 Å at charge +2, with the hole, in eV": {"values": 9, "how_many_of_those_are_of_a_form_that": {"leaves a lasting rearrangement of the film": 3}, "mean": {"r²SCAN": 0.72, "LAK": 0.72, "HSE06": 0.77}, "standard_deviation": {"r²SCAN": 0.4, "LAK": 0.41, "HSE06": 0.42}, "least": {"r²SCAN": -0.22, "LAK": -0.22, "HSE06": -0.22}, "most": {"r²SCAN": 1.13, "HSE06": 1.19}, "mean_by_the_atom's_neighbours,_or_for_a_hydroxyl's_H_by_its_O's": {"3 O (6 values)": {"r²SCAN": 0.91, "LAK": 0.92, "HSE06": 0.97}, "4 O (3 values)": {"r²SCAN": 0.33, "LAK": 0.31, "HSE06": 0.36}}}, "the change from the perfect film in the mean initial-state shift of the O within 4 Å of the defect at charge +2, in eV": {"values": 33, "how_many_of_those_are_of_a_form_that": {"lies over another that a wider search found at its site": 3, "leaves a lasting rearrangement of the film": 11}, "mean": {"r²SCAN": 0.2}, "standard_deviation": {"r²SCAN": 0.15}, "least": {"r²SCAN": -0.04}, "most": {"r²SCAN": 0.57}}, "the change from the perfect film in the mean initial-state shift of the O within 4 Å of the defect at charge 0, in eV": {"values": 32, "how_many_of_those_are_of_a_form_that": {"leaves a lasting rearrangement of the film": 2, "is shallow in r²SCAN, and may ionise in a larger cell": 2}, "mean": {"r²SCAN": -0.01}, "standard_deviation": {"r²SCAN": 0.1}, "least": {"r²SCAN": -0.2}, "most": {"r²SCAN": 0.31}}, "the change from the perfect film in the number of the cell's O with an initial-state shift of over +0.8 eV at charge +2": {"values": 33, "how_many_of_those_are_of_a_form_that": {"lies over another that a wider search found at its site": 3, "leaves a lasting rearrangement of the film": 11}, "mean": {"r²SCAN": 0.82}, "standard_deviation": {"r²SCAN": 1.98}, "least": {"r²SCAN": -3.0}, "most": {"r²SCAN": 7.0}}, "the change from the perfect film in the number of the cell's O with an initial-state shift of over +0.8 eV at charge 0": {"values": 32, "how_many_of_those_are_of_a_form_that": {"leaves a lasting rearrangement of the film": 2, "is shallow in r²SCAN, and may ionise in a larger cell": 2}, "mean": {"r²SCAN": -0.09}, "standard_deviation": {"r²SCAN": 1.17}, "least": {"r²SCAN": -1.0}, "most": {"r²SCAN": 5.0}}}